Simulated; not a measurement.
{"formula": "HfZrFe", "space_group": "C2/m", "property": "Bader charges", "method": {"name": "r²SCAN, with Bader's analysis of the density", "program": "our DFT code", "known_error": "In our tests on over 100 crystals, our DFT code's and VASP's mean charges of an element differed by 0.01 e in the median, and by about 0.3 e at most, in perchlorates, where our DFT code's match a calculation with all the electrons."}, "notes": ["A Bader charge is not an oxidation state: in a salt it's usually smaller, and in an alloy it also counts how the atoms share the space.", "Our own script averages the atoms' charges, and gives any maximum of the density on a bond between two like atoms of a non-metal or metalloid to those atoms.", "Electrons between the atoms, as in an electride, count as an atom's unless the density has a maximum there.", "The values leave out spin–orbit coupling.", "The remaining notes are on the crystal's structure and ground state.", "r²SCAN puts the magnetic metals Cr, Fe and Co too low in energy beside many of their compounds, so one that has been made can seem unstable, most of all where that element is among its competing phases.", "r²SCAN can give a metal moments that are too large, or that the real one lacks, and can choose the wrong order."], "values": {"mean_charges_e": {"Hf": 0.94, "Zr": 0.74, "Fe": -1.67}, "mean_basin_volumes_Å3": {"Hf": 17.9, "Zr": 18.5, "Fe": 19.8}}, "structure": {"cell": {"a": 10.973, "b": 3.299, "c": 7.469, "beta": 123.65}, "sites": [["Hf", "4i", 0.0886, 0, 0.3794], ["Zr", "4i", 0.3405, 0, 0.9288], ["Fe", "4i", 0.3647, 0, 0.3185]], "relaxed_in": "r²SCAN", "starting_structure": "a calculated one from the Alexandria database"}, "ground_state": {"method": "r²SCAN", "program": "our DFT code", "energy_above_hull_meV_per_atom": 161, "magnetic_order": "antiferromagnetic"}, "run_times": {"this_property": ["Our DFT code, r²SCAN single point with Bader charges (12 atoms, 400 k-points, spin-polarised): 2.8 min on 16 vCPUs (Intel Xeon)."]}}